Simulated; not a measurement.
{"formula": "Nd2MoO6", "space_group": "I4_1/acd", "property": "Bader charges", "method": {"name": "r²SCAN, with Bader's analysis of the density", "program": "our DFT code", "known_error": "In our tests on ten compounds of lanthanides with 4f in the core, our DFT code's charge on the lanthanide was 0.03 to 0.08 e higher than VASP's, and no other element's differed by more."}, "notes": ["Sites are numbered by element in the order of the structure's list, and are given only where an element's atoms differ by 0.05 e or more.", "A Bader charge is not an oxidation state: in a salt it's usually smaller, and in an alloy it also counts how the atoms share the space.", "Our own script averages the atoms' charges, and gives any maximum of the density on a bond between two like atoms of a non-metal or metalloid to those atoms.", "The remaining notes are on the crystal's structure and ground state.", "Nd is calculated as trivalent, with its 4f electrons held in the core, so their moment and levels are left out. Its PAW file is pslibrary's, regenerated with an added f projector that was set by agreement with VASP.", "The gap in r²SCAN is usually too narrow, but the 4f levels that are left out, above all Pr's and Tb's, can really lie inside a wide gap, and make the real one narrower still."], "structure": {"origin_choice": 2, "cell": {"a": 5.693, "c": 31.704}, "sites": [["Nd", "16d", 0, 0.25, 0.0381], ["Mo", "8a", 0, 0.25, 0.375], ["O", "16e", 0.2439, 0, 0.25], ["O", "32g", 0.1688, 0.0783, 0.8391]], "relaxed_in": "r²SCAN", "starting_structure": "a calculated one from the Materials Project"}, "values": {"mean_charges_e": {"Nd": 2.23, "Mo": 2.76, "O": -1.2}, "charges_of_unlike_sites_e": {"O1": -1.39, "O2": -1.11}, "mean_basin_volumes_Å3": {"Nd": 16.5, "Mo": 9.8, "O": 14.3}}, "ground_state": {"method": "r²SCAN", "program": "our DFT code", "energy_above_hull_meV_per_atom": 0, "magnetic_order_without_4f_moments": "none"}, "run_times": {"this_property": ["Our DFT code, r²SCAN single point with Bader charges (36 atoms, 100 k-points): 22 s on 16 vCPUs (AMD EPYC)."]}}